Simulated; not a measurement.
{"formula": "Hf3Mn4Si4", "space_group": "Immm", "property": "altermagnetism and spin splitting", "method": {"name": "r²SCAN", "program": "dft", "known_error": "Its classing of a given order agreed with a second analysis for all 137 antiferromagnets in our tests, so it is as sure as the calculated order and structure."}, "notes": ["The values leave out spin–orbit coupling.", "The remaining notes are on the crystal's structure and ground state.", "r²SCAN can give a metal moments that are too large, or that the real one lacks, and can choose the wrong order."], "caution": "The crystal's structure or ground state is in some doubt; see the notes after the results.", "structure": {"cell": {"a": 3.814, "b": 6.714, "c": 12.969}, "sites": [["Hf", "2a", 0, 0, 0], ["Hf", "4j", 0.5, 0, 0.3763], ["Mn", "8l", 0, 0.3066, 0.3264], ["Si", "4h", 0, 0.1883, 0.5], ["Si", "4i", 0, 0, 0.22]], "relaxed_in": "r²SCAN", "starting_structure": "a calculated one from the Alexandria database"}, "values": {"is_altermagnet": false, "largest_spin_moment_within_a_sphere_μB": 2.79, "best_other_order_less_best_altermagnet_meV_per_magnetic_atom": -69}, "ground_state": {"method": "r²SCAN", "program": "dft", "energy_above_hull_meV_per_atom": 49, "magnetic_order": "antiferromagnetic"}, "notes_on_the_results": {"notes": ["In the calculated order, spins are parallel out to 2.60 Å, and opposed in all of the Mn–Mn pairs at 2.85 Å and in none at 3.81 Å. The real crystal's pattern can be another.", "It isn't an altermagnet, since a translation takes one spin's atoms to the other's, which makes the two spins' bands the same at every k-point. Of the orders that were searched, the best altermagnet lies 69 meV per Mn higher. That compares the best order of each sort on the structure and k-points of the search's rougher runs, and so leaves out what each gains by relaxing.", "The remaining notes are on the crystal's structure and ground state.", "Against the structure on which the magnetic orders were first compared, the lowest one's relaxation strains the crystal by up to 2.7% and shifts atoms by up to 0.04 Å."]}}